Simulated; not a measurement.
{"formula": "Y2Ni4InGa3", "space_group": "P-4m2", "property": "plasma frequency and Fermi velocity", "method": {"name": "r²SCAN", "program": "The DFT code and BoltzTraP2 26.3.1", "known_error": "In our tests on 28 metals, its plasma frequencies missed the measured ones by 13% in the median and were mostly too high, most of all in the magnets Fe and FeSn, at 1.7 and 2.6 times the measured."}, "notes": ["BoltzTraP2 interpolated the bands from 455 irreducible k-points. The sums over the Fermi surface are at 300 K, without spin–orbit coupling. The plasma frequency is Drude's, unscreened. All electrons are taken to have one mean free path λ, which isn't calculated. Correlations that make electrons heavier are left out.", "These are the figures of the magnetic order that is given, and can change much with that order."], "caution": "The crystal's structure or ground state is in some doubt; see the notes after the results.", "structure": {"cell": {"a": 4.072, "c": 10.111}, "sites": [["Y", "2g", 0, 0.5, 0.2388], ["Ni", "1a", 0, 0, 0], ["Ni", "1b", 0.5, 0.5, 0], ["Ni", "2g", 0, 0.5, 0.6485], ["In", "1c", 0.5, 0.5, 0.5], ["Ga", "1d", 0, 0, 0.5], ["Ga", "2g", 0, 0.5, 0.8788]], "relaxed_in": "r²SCAN", "starting_structure": "a calculated one from the Alexandria database"}, "values": {"plasma_frequency_eV": 4.61, "rms_fermi_velocity_1e5_m_per_s": 4.36, "resistivity_times_mean_free_path_1e-16_ohm_m2": 11.1, "lowest_plasma_frequency_eV": 3.8, "highest_plasma_frequency_eV": 4.97, "resistivity_times_mean_free_path_along_best_axis_1e-16_ohm_m2": 9.48, "resistivity_times_mean_free_path_along_worst_axis_1e-16_ohm_m2": 17.1}, "ground_state": {"method": "r²SCAN", "program": "dft", "energy_above_hull_meV_per_atom": 59, "magnetic_order": "antiferromagnetic", "kind_of_order_is_decided_in_this_method": false}, "notes_on_the_results": {"notes": ["The plasma frequency is 4.97 eV in the ab plane and 3.80 along c, with a root mean square of 4.61. On their own k-mesh, these sums have 0.72 states per eV and atom at the Fermi level.", "The resistivity times λ is 9.48 × 10⁻¹⁶ Ω m² in the ab plane and 17.1 along c, with a harmonic mean of 11.1.", "The remaining notes are on the crystal's structure and ground state.", "The magnetic order is undecided, since the lowest states are too close to rank with confidence. DFT often gives a metal weak moments that the real one lacks, so this one's may not be real."]}, "run_times": {"this_property": ["r²SCAN single point with band energies, 8 runs (20 atoms, 288 k-points, spin-polarised): from 78 s (bands at 40 k-points) to 5.0 min (bands at 320 k-points) on 16 vCPUs (Intel Xeon), summing to 22 min.", "BoltzTraP2, band interpolation and Boltzmann transport, 4 runs (20 atoms): from 6 s (42 bands, 40 irreducible k-points) to 9 s (42 bands, 455 irreducible k-points) on 4 vCPUs (AMD EPYC), summing to 28 s.", "Together these used 6.0 vCPU-hours."]}}